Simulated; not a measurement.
{"formula": "NbNi4Ga", "space_group": "C2/m", "property": "optical response and colour of a metal", "method": {"name": "r²SCAN", "program": "dft", "known_error": "In our tests on 21 metals, its reflectance near 633 nm missed the measured one by 4 percentage points in the median, but by 19 to 28 in copper, TiN and AuAl₂, and in an earlier test by 38 in VN."}, "notes": ["The spectrum is that of independent particles, without local fields or spin–orbit coupling. The free electrons' damping isn't calculated, but taken as 0.1 eV. The transitions between bands are smeared by 0.1 eV, and their lifetimes, which would smooth peaks and dips, are left out.", "A reflectance is a flat surface's at normal incidence, and the colour is that of its mirror reflection in daylight. They and ε are means over polarisations. The film is free-standing and has that mean ε, and the sunlight is AM1.5G. The sphere is far smaller than the wavelength, and a value for a range is a mean over photon energy.", "The lowest plasmon is taken as the first energy at which ε₁ rises through zero with an ε₂ under 2, or under 5 if that zero is sharp. The strongest peak of energy loss can lie far higher. Over 8 eV ε₁ often grazes zero, so the plasmon can be many eV wide, and another zero could have counted. Its energy hasn't been tested against measurement."], "values": {"unscreened_plasma_energy_of_free_electrons_eV": 3.49, "least_unscreened_plasma_energy_over_polarisations_eV": 2.55, "polarisation_of_plasmon_and_onset": "in the direction in which the crystal conducts best", "lowest_plasmon_eV": 16.21, "interband_onset_eV": null, "reflectance_percent": {"450 nm": 58, "550 nm": 55, "633 nm": 53, "650 nm": 53}, "permittivity_at_633_nm": {"ε1": 10, "ε2": 26}, "interband_ε2": {"0.5 eV": 78, "0.75 eV": 49, "1 eV": 35, "1.25 eV": 26, "1.5 eV": 21, "2 eV": 26, "3 eV": 23, "5 eV": 8.8}, "colour_CIELAB": {"L*": 79, "a*": 0, "b*": -2, "C*": 2}, "sunlight_absorbed_by_an_opaque_piece_percent": 42, "daylight_through_a_10_nm_film_percent": 16, "width_of_hyperbolic_range_eV": 0.0, "absorption_of_a_small_sphere_in_water_um2_per_um3": {"400 to 700 nm": 9.6, "700 to 1350 nm": 5.0}, "mean_interband_ε2_from_800_to_2500_nm": 38}, "structure": {"cell": {"a": 8.273, "b": 3.45, "c": 5.411, "beta": 108.96}, "sites": [["Nb", "2a", 0, 0, 0], ["Ni", "4i", 0.3313, 0, 0.1648], ["Ni", "4i", 0.3355, 0, 0.6615], ["Ga", "2c", 0, 0, 0.5]], "relaxed_in": "r²SCAN", "starting_structure": "a calculated one from the Alexandria database"}, "ground_state": {"method": "r²SCAN", "program": "dft", "energy_above_hull_meV_per_atom": 90, "magnetic_order": "none"}, "notes_on_the_results": {"notes": ["The free electrons' plasma energy is 3.49 eV (4.1 along b, 3.6 at 38° from c and 2.5 at 19° from a). The plasmon is given for light polarised in the direction in which the crystal conducts best. That polarisation's ε₁ first rises through zero at 1.33 eV, but with an ε₂ of 27 that is too damped to count as a plasmon. The lowest zero that is sharp, or has little loss, is the plasmon at 16.21 eV.", "Up to 8 eV, the mean ε₂ of the transitions between bands has a local peak of 27 at 2.4 eV. For light polarised in the direction in which the crystal conducts best, the ε₂ of the transitions between bands is already over 1 at 0.3 eV, the lowest energy that is looked at, so no onset is given. A clear window, in which it stays under 1 just above the plasmon, is looked for only where the plasmon lies under 5 eV.", "The absorption of a small sphere of it in water has no strong, clear peak between 0.5 and 5 eV, but rises to 59 μm² per μm³ by 5 eV. The sphere's plasmon needs ε₁ near −3.5 and a small ε₂.", "From 0.3 eV, the lowest energy that is looked at, to 1.49 eV, ε₁ is negative for one polarisation and positive for another, and that is the widest of several such stretches. But to count as hyperbolic it has to be larger in size than ε₂ in both, and no such range is 0.05 eV wide. Within that stretch it comes nearest at 0.64 eV, where ε is −33 + 59i along b and 22 + 47i at 5° from a."]}, "run_times": {"this_property": ["r²SCAN single point with independent-particle optics (6 atoms, 972 k-points, 100 bands, k·p interpolation between the k-points): 2.2 min on 4 vCPUs (AMD EPYC)."]}}